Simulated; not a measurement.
{"formula": "Hf3V8Al", "space_group": "R3m", "property": "Bader charges", "method": {"name": "r²SCAN, with Bader's analysis of the density", "program": "our DFT code", "known_error": "In our tests on over 100 crystals, our DFT code's and VASP's mean charges of an element differed by 0.01 e in the median, and by about 0.3 e at most, in perchlorates, where our DFT code's match a calculation with all the electrons."}, "notes": ["Sites are numbered by element in the order of the structure's list, and are given only where an element's atoms differ by 0.05 e or more.", "A Bader charge is not an oxidation state: in a salt it's usually smaller, and in an alloy it also counts how the atoms share the space.", "Our own script averages the atoms' charges, and gives any maximum of the density on a bond between two like atoms of a non-metal or metalloid to those atoms.", "Electrons between the atoms, as in an electride, count as an atom's unless the density has a maximum there.", "The values leave out spin–orbit coupling.", "The remaining notes are on the crystal's structure and ground state.", "r²SCAN can give a metal moments that are too large, or that the real one lacks, and can choose the wrong order."], "caution": "The crystal's structure or ground state is in some doubt; see the notes after the results.", "values": {"mean_charges_e": {"Hf": 1.02, "V": -0.34, "Al": -0.35}, "charges_of_unlike_sites_e": {"Hf1": 0.99, "Hf2": 1.05, "Hf3": 1.02, "V1": -0.37, "V2": -0.3, "V3": -0.36, "V4": -0.33}, "mean_basin_volumes_Å3": {"Hf": 16.3, "V": 15.9, "Al": 18.9}}, "structure": {"cell": {"a": 5.163, "c": 25.293}, "sites": [["Hf", "3a", 0, 0, 0], ["Hf", "3a", 0, 0, 0.1244], ["Hf", "3a", 0, 0, 0.5004], ["V", "3a", 0, 0, 0.3136], ["V", "3a", 0, 0, 0.8108], ["V", "9b", 0.1638, 0.8362, 0.3952], ["V", "9b", 0.1652, 0.8348, 0.8957], ["Al", "3a", 0, 0, 0.6252]], "relaxed_in": "r²SCAN", "starting_structure": "a calculated one from the Alexandria database"}, "ground_state": {"method": "r²SCAN", "program": "our DFT code", "energy_above_hull_meV_per_atom": 88, "magnetic_order": "ferrimagnetic", "kind_of_order_is_decided_in_this_method": false}, "notes_on_the_results": {"notes": ["The remaining notes are on the crystal's structure and ground state.", "The magnetic order is undecided, since the lowest states are too close to rank with confidence.", "In its magnetic order, a distortion shifts atoms by up to 0.04 Å, which is averaged out in the structure that is given."]}, "run_times": {"this_property": ["Our DFT code, r²SCAN single point with Bader charges (12 atoms, 500 k-points, spin-polarised): 3.6 min on 16 vCPUs (Intel Xeon)."]}}